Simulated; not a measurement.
{"formula": "C6H16In2N2Se5", "space_group": "C2/c", "property": "electric field gradients and quadrupole couplings", "method": {"name": "r²SCAN+rVV10", "program": "dft", "known_error": "In our tests on 74 crystals, 83 quadrupole couplings of various elements lay typically 10% from the measured ones, and within 25% four times in five, though small ones can be far off."}, "notes": ["The gradients are for atoms at rest. Vzz is the tensor's principal value of largest size. A coupling is the size of eQVzz/h, for the isotope's tabulated quadrupole moment Q (Stone, IAEA, INDC(NDS)-0833, 2021). A site's number counts its element's sites in the structure's order.", "Spin–orbit coupling is left out, which can move the gradients at and beside In. In our tests it moved some heavy elements' by next to nothing, and Bi's in Bi₂Se₃ by over half.", "Our tests had no ²H, and no ¹⁴N in a molecule. Where water or a CH₃, NH₃ or NH₄ group turns, a measured coupling is an average, and can be far smaller.", "The remaining notes are on the crystal's structure and ground state.", "The gap in r²SCAN+rVV10 is typically 20 to 30% too narrow, by our tests."], "caution": "Some of these results are doubtful; see the notes after them.", "structure": {"cell": {"a": 11.865, "b": 11.203, "c": 12.652, "beta": 109.02}, "sites": [["N", "8f", 0.2403, 0.1014, 0.315], ["H", "8f", 0.0863, 0.2002, 0.4039], ["H", "8f", 0.0941, 0.4052, 0.479], ["H", "8f", 0.1146, 0.3043, 0.311], ["H", "8f", 0.1701, 0.2424, 0.6173], ["H", "8f", 0.1822, 0.4386, 0.6872], ["H", "8f", 0.1852, 0.0376, 0.331], ["H", "8f", 0.1987, 0.1382, 0.2366], ["H", "8f", 0.2381, 0.4268, 0.4702], ["In", "8f", 0.1187, 0.2502, 0.895], ["C", "8f", 0.1523, 0.2636, 0.3935], ["C", "8f", 0.1769, 0.3593, 0.4836], ["C", "8f", 0.2333, 0.3031, 0.5981], ["Se", "4e", 0, 0.5929, 0.25], ["Se", "8f", 0.0011, 0.0505, 0.6557], ["Se", "8f", 0.166, 0.3, 0.1045]], "relaxed_in": "r²SCAN+rVV10", "starting_structure": "a measured one from the Crystallography Open Database"}, "values": {"sites": {"N": {"Vzz_1e21_V_per_m2": 1.31, "asymmetry": 0.26, "isotope": "14N", "quadrupole_coupling_size_MHz": 0.647, "highest_NQR_line_MHz": 0.528}, "H1": {"Vzz_1e21_V_per_m2": 2.63, "asymmetry": 0.02, "isotope": "2H", "quadrupole_coupling_size_MHz": 0.182, "highest_NQR_line_MHz": 0.137}, "H2": {"Vzz_1e21_V_per_m2": 2.69, "asymmetry": 0.03, "isotope": "2H", "quadrupole_coupling_size_MHz": 0.186, "highest_NQR_line_MHz": 0.141}, "H3": {"Vzz_1e21_V_per_m2": 2.68, "asymmetry": 0.03, "isotope": "2H", "quadrupole_coupling_size_MHz": 0.185, "highest_NQR_line_MHz": 0.14}, "H4": {"Vzz_1e21_V_per_m2": 2.54, "asymmetry": 0.07, "isotope": "2H", "quadrupole_coupling_size_MHz": 0.176, "highest_NQR_line_MHz": 0.135}, "H5": {"Vzz_1e21_V_per_m2": 2.89, "asymmetry": 0.04, "isotope": "2H", "quadrupole_coupling_size_MHz": 0.2, "highest_NQR_line_MHz": 0.152}, "H6": {"Vzz_1e21_V_per_m2": 2.87, "asymmetry": 0.03, "isotope": "2H", "quadrupole_coupling_size_MHz": 0.198, "highest_NQR_line_MHz": 0.15}, "H7": {"Vzz_1e21_V_per_m2": 2.66, "asymmetry": 0.02, "isotope": "2H", "quadrupole_coupling_size_MHz": 0.184, "highest_NQR_line_MHz": 0.139}, "H8": {"Vzz_1e21_V_per_m2": 2.64, "asymmetry": 0.03, "isotope": "2H", "quadrupole_coupling_size_MHz": 0.182, "highest_NQR_line_MHz": 0.138}, "In": {"Vzz_1e21_V_per_m2": -4.17, "asymmetry": 0.46, "Vzz_axis": "at 48° to its shortest bond (to Se)", "isotope": "115In", "quadrupole_coupling_size_MHz": 77.8, "highest_NQR_line_MHz": 12.7}, "C1": {"Vzz_1e21_V_per_m2": -0.89, "asymmetry": 0.84}, "C2": {"Vzz_1e21_V_per_m2": -0.7, "asymmetry": 0.78}, "C3": {"Vzz_1e21_V_per_m2": 3.86, "asymmetry": 0.06}, "Se1": {"Vzz_1e21_V_per_m2": -24.7, "asymmetry": 0.29}, "Se2": {"Vzz_1e21_V_per_m2": 55.0, "asymmetry": 0.6}, "Se3": {"Vzz_1e21_V_per_m2": -23.3, "asymmetry": 0.35}}}, "ground_state": {"method": "r²SCAN+rVV10", "program": "dft", "energy_above_hull_meV_per_atom": 19, "magnetic_order": "none"}, "notes_on_the_results": {"notes": ["By Löwdin's projections, In's p orbital along the axis of Vzz holds 0.53 electrons, and the two across it 0.53 each on average. These counts move charge from anions to cations, so they compare only between sites with like neighbours, and to about 0.03 electron. In our tests an imbalance of under 0.2 electron followed the gradient poorly.", "Where the asymmetry is near 1, Vzz's sign and axis say little."]}, "run_times": {"this_property": ["r²SCAN+rVV10 single point with electric field gradients (62 atoms, 48 k-points): 32 s on 16 vCPUs (AMD EPYC).", "r²SCAN+rVV10 single point (62 atoms, 48 k-points): 40 s on 16 vCPUs (AMD EPYC).", "Together these used 19 vCPU-minutes."]}}